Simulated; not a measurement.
{"formula": "In3SnSe4", "space_group": "I4/mmm", "property": "electric field gradients and quadrupole couplings", "method": {"name": "r²SCAN+rVV10", "program": "dft", "known_error": "In our tests on 74 crystals, 83 quadrupole couplings of various elements lay typically 10% from the measured ones, and within 25% four times in five, though small ones can be far off."}, "notes": ["The gradients are for atoms at rest. Vzz is the tensor's principal value of largest size. A coupling is the size of eQVzz/h, for the isotope's tabulated quadrupole moment Q (Stone, IAEA, INDC(NDS)-0833, 2021). A site's number counts its element's sites in the structure's order.", "Spin–orbit coupling is left out, which can move the gradients at and beside In and Sn. In our tests it moved some heavy elements' by next to nothing, and Bi's in Bi₂Se₃ by over half."], "caution": "Some of these results are doubtful; see the notes after them.", "structure": {"cell": {"a": 5.865, "c": 11.775}, "sites": [["In", "2a", 0, 0, 0], ["In", "4d", 0, 0.5, 0.25], ["Sn", "2b", 0, 0, 0.5], ["Se", "4c", 0, 0.5, 0], ["Se", "4e", 0, 0, 0.2481]], "relaxed_in": "r²SCAN+rVV10", "starting_structure": "a calculated one from the Alexandria database"}, "values": {"sites": {"In1": {"Vzz_1e21_V_per_m2": -0.21, "asymmetry": 0.0, "Vzz_axis": "along c (towards a neighbouring Se)", "isotope": "115In", "quadrupole_coupling_size_MHz": 3.94, "highest_NQR_line_MHz": 0.657}, "In2": {"Vzz_1e21_V_per_m2": 0.46, "asymmetry": 0.0, "Vzz_axis": "along c (towards a neighbouring Se)", "isotope": "115In", "quadrupole_coupling_size_MHz": 8.62, "highest_NQR_line_MHz": 1.44}, "Sn": {"Vzz_1e21_V_per_m2": 0.42, "asymmetry": 0.0}, "Se1": {"Vzz_1e21_V_per_m2": -1.37, "asymmetry": 0.65}, "Se2": {"Vzz_1e21_V_per_m2": -1.63, "asymmetry": 0.0}}}, "ground_state": {"method": "r²SCAN+rVV10", "program": "dft", "energy_above_hull_meV_per_atom": 98, "magnetic_order": "none"}, "notes_on_the_results": {"notes": ["At In2, a coarser mesh of k-points changes the gradient by 16%.", "By Löwdin's projections, In1's p orbital along the axis of Vzz holds 0.46 electrons, and the two across it 0.47 each on average; In2's p orbital along the axis of Vzz holds 0.46 electrons, and the two across it 0.46 each on average. These counts move charge from anions to cations, so they compare only between sites with like neighbours, and to about 0.03 electron. In our tests an imbalance of under 0.2 electron followed the gradient poorly.", "At Sn, Se1 and Se2, a coarser mesh of k-points may change the gradient by up to a quarter, or by 0.04 × 10²¹ V/m² where it is small."]}, "run_times": {"this_property": ["r²SCAN+rVV10 single point with electric field gradients, 2 runs (8 atoms): 10 s (972 k-points) and 13 s (2,025 k-points) on 16 vCPUs (Intel Xeon).", "r²SCAN+rVV10 single point (8 atoms, 432 k-points): 54 s on 4 vCPUs (Intel Xeon).", "Together these used 9.7 vCPU-minutes."]}}